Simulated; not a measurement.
{"formula": "Pt5SiSb", "space_group": "P4/mmm", "property": "optical response and colour of a metal", "method": {"name": "r²SCAN", "program": "dft", "known_error": "In our tests on 21 metals, its reflectance near 633 nm missed the measured one by 4 percentage points in the median, but by 19 to 28 in copper, TiN and AuAl₂, and in an earlier test by 38 in VN."}, "notes": ["The spectrum is that of independent particles, without local fields or spin–orbit coupling. The free electrons' damping isn't calculated, but taken as 0.1 eV. The transitions between bands are smeared by 0.1 eV, and their lifetimes, which would smooth peaks and dips, are left out.", "A reflectance is a flat surface's at normal incidence, and the colour is that of its mirror reflection in daylight. They and ε are means over polarisations. The film is free-standing and has that mean ε, and the sunlight is AM1.5G. The sphere is far smaller than the wavelength, and a value for a range is a mean over photon energy.", "The lowest plasmon is taken as the first energy at which ε₁ rises through zero with an ε₂ under 2, or under 5 if that zero is sharp. The strongest peak of energy loss can lie far higher. Over 8 eV ε₁ often grazes zero, so the plasmon can be many eV wide, and another zero could have counted. Its energy hasn't been tested against measurement."], "caution": "The crystal's structure or ground state is in some doubt; see the notes after the results.", "values": {"unscreened_plasma_energy_of_free_electrons_eV": 3.78, "least_unscreened_plasma_energy_over_polarisations_eV": 3.39, "polarisation_of_plasmon_and_onset": "along c", "lowest_plasmon_eV": 20.44, "interband_onset_eV": null, "reflectance_percent": {"450 nm": 59, "550 nm": 58, "633 nm": 57, "650 nm": 58}, "permittivity_at_633_nm": {"ε1": 3.2, "ε2": 28}, "interband_ε2": {"0.5 eV": 41, "0.75 eV": 33, "1 eV": 22, "1.25 eV": 33, "1.5 eV": 36, "2 eV": 27, "3 eV": 18, "5 eV": 8.1}, "colour_CIELAB": {"L*": 81, "a*": -1, "b*": -1, "C*": 1}, "sunlight_absorbed_by_an_opaque_piece_percent": 41, "daylight_through_a_10_nm_film_percent": 15, "width_of_hyperbolic_range_eV": 0.0, "absorption_of_a_small_sphere_in_water_um2_per_um3": {"400 to 700 nm": 11, "700 to 1350 nm": 3.5}, "mean_interband_ε2_from_800_to_2500_nm": 32}, "structure": {"cell": {"a": 3.959, "c": 7.205}, "sites": [["Pt", "1a", 0, 0, 0], ["Pt", "4i", 0, 0.5, 0.2998], ["Si", "1b", 0, 0, 0.5], ["Sb", "1c", 0.5, 0.5, 0]], "relaxed_in": "r²SCAN", "starting_structure": "a calculated one from the Materials Project"}, "ground_state": {"method": "r²SCAN", "program": "dft", "energy_above_hull_meV_per_atom": 58, "magnetic_order": "none"}, "notes_on_the_results": {"notes": ["The free electrons' plasma energy is 3.78 eV (3.4 across c and 4.5 along c). The plasmon is given for light polarised along c, where the crystal conducts best. That polarisation's ε₁ first rises through zero at 1.07 eV, but with an ε₂ of 21 that is too damped to count as a plasmon. The lowest zero that is sharp, or has little loss, is the plasmon at 20.44 eV.", "Up to 8 eV, the mean ε₂ of the transitions between bands has local peaks of 41 at 0.5 eV and 37 at 1.6 eV. For light polarised along c, the ε₂ of the transitions between bands is already over 1 at 0.3 eV, the lowest energy that is looked at, so no onset is given. A clear window, in which it stays under 1 just above the plasmon, is looked for only where the plasmon lies under 5 eV.", "At 633 nm, depending on the polarisation, it reflects 59% across c and 53% along c, a contrast of 6 points.", "The absorption of a small sphere of it in water has no strong, clear peak between 0.5 and 5 eV, but rises to 56 μm² per μm³ by 5 eV. The sphere's plasmon needs ε₁ near −3.5 and a small ε₂.", "From 4.66 eV to 5.41 eV, ε₁ is negative for one polarisation and positive for another, and that is the widest of several such stretches. But to count as hyperbolic it has to be larger in size than ε₂ in both, and no such range is 0.05 eV wide. Within that stretch it comes nearest at 5.20 eV, where ε is −0.50 + 7.9i across c and 1.2 + 7.8i along c.", "The remaining notes are on the crystal's structure and ground state.", "Learned potentials relaxed some other structures of this formula and put them higher, and DFT didn't calculate them, so one may still be lower."]}, "run_times": {"this_property": ["r²SCAN single point with independent-particle optics (7 atoms, 512 k-points, 116 bands, k·p interpolation between the k-points): 97 s on 4 vCPUs (AMD EPYC)."]}}